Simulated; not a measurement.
{"property": "segregation of a dopant, solute or vacancy to a planar fault", "host": "Os", "host_structure": "hcp", "fault": "I2 stacking fault on (0 0 0 1)", "guest": "Ca on a site of Os", "series": ["Guests on sites of Os at the I2 stacking fault on (0 0 0 1) in hcp Os"], "definition": "A segregation energy is that of the cell with the guest at a site, less that with it at the reference, 11.9 Å from the fault's middle. A negative one means that the fault binds the guest.", "method": "r²SCAN in our DFT code, with plane waves and PAW, in a fixed periodic cell of 144 sites, in which the faults lie 26 Å apart and the guest 9.5 Å from its images. The learned potential PET-MAD, which knows no charge, relaxed 15 starts, with the guest or its neighbours pushed off each site. r²SCAN relaxed every atom, from each ideal site, keeping each start's symmetry. The plane waves faded out smoothly about a cutoff of 540 eV, with Gaussian smearing of 0.2 eV, and energies are taken to zero width. It was relaxed on 4×4×1 k-points, and its energy is on 7×7×2. Our DFT code's search for lower electronic states ran on each final structure, on the coarser mesh, and included magnetic ones. PBEsol and RPBE repeated the main sites as single points on r²SCAN's structures, at 330 and 330 eV. The structures were scaled by 0.997 for PBEsol and 1.010 for RPBE, which brings the pure host to that functional's own volume. There is no spin–orbit coupling, and no vibration or temperature. Neighbours are listed out to 3.26 Å, or to 1.22 times the nearest one's distance if that is more.", "known_errors": "No segregation energy has been checked directly. The changes that they imply in an intrinsic fault's energy missed their check against four measured alloys of Cu and Ag, with 5 to 10% of solute: all fell, as measured, but the median error was 75% (8 mJ/m²), and the three of Cu fell too far. Wider or longer cells, or denser k-meshes, moved the energies of ten substitutional solutes in nonmagnetic elemental metals by 0.005 eV (5%) on average, and at most by 0.02. Larger cells weren't tried in compounds. A search with three times the starts and no symmetry changed one of 13 cases drawn at random, none of them an interstitial, by over 0.01 eV. That was Ni in TiN, by 0.06, which can leave its site in several directions. A metal's expansion is an estimate, corrected by the finer mesh's stress and a guessed stiffness, and can differ by 0.05 Å from its relaxed structure's.", "doubts": ["Some of these results are doubtful; see the notes after them."], "segregation_energy_on_the_site_nearest_the_fault's_middle_eV": {"r2SCAN": -1.217, "PBEsol": -1.087, "RPBE": -1.129}, "agreement": "The methods agree on the sign. They span 0.13, or 11% of their mean size.", "sites": [{"height_ang": -1.13, "segregation_energy_eV": {"r2SCAN": -1.217, "PBEsol": -1.087, "RPBE": -1.129}, "r2SCAN": {"without_the_guest": {"stacking": "cubic", "neighbours_ang": "3 Os at 2.678, 6 Os at 2.738, 3 Os at 2.753", "bader_charge_e": -0.02}, "neighbours_ang": "3 Os at 2.806, 3 Os at 2.830, 6 Os at 2.859", "move_off_the_site_ang": 0.1, "bader_charge_e": 1.19, "segregation_on_the_coarser_mesh_eV": -1.312}}, {"height_ang": -3.29, "segregation_energy_eV": {"r2SCAN": -0.28, "PBEsol": -0.227, "RPBE": -0.253}, "r2SCAN": {"without_the_guest": {"stacking": "hexagonal", "neighbours_ang": "3 Os at 2.661, 3 Os at 2.678, 6 Os at 2.738", "bader_charge_e": 0.02}, "neighbours_ang": "3 Os at 2.773, 6 Os at 2.798, 3 Os at 2.819", "move_off_the_site_ang": 0.1, "bader_charge_e": 1.16, "segregation_on_the_coarser_mesh_eV": -0.331}}, {"height_ang": -5.43, "segregation_energy_eV": {"r2SCAN": 0.084}, "r2SCAN": {"without_the_guest": {"stacking": "hexagonal", "neighbours_ang": "3 Os at 2.661, 3 Os at 2.684, 6 Os at 2.738", "bader_charge_e": 0.0}, "neighbours_ang": "3 Os at 2.760, 3 Os at 2.766, 6 Os at 2.799", "move_off_the_site_ang": 0.02, "bader_charge_e": 1.14, "segregation_on_the_coarser_mesh_eV": 0.031}}, {"height_ang": -9.76, "segregation_energy_eV": {"r2SCAN": -0.045}, "r2SCAN": {"without_the_guest": {"stacking": "hexagonal", "neighbours_ang": "6 Os at 2.675, 6 Os at 2.738", "bader_charge_e": 0.0}, "neighbours_ang": "6 Os at 2.771, 6 Os at 2.799", "move_off_the_site_ang": 0.01, "bader_charge_e": 1.15, "segregation_on_the_coarser_mesh_eV": -0.047}}, {"height_ang": -11.91, "role": "the reference", "stands_at_eV": 0.0, "r2SCAN": {"without_the_guest": {"stacking": "hexagonal", "neighbours_ang": "3 Os at 2.673, 3 Os at 2.678, 6 Os at 2.738", "bader_charge_e": 0.0}, "neighbours_ang": "3 Os at 2.765, 3 Os at 2.772, 6 Os at 2.800", "move_off_the_site_ang": 0.0, "bader_charge_e": 1.15}}], "change_in_the_fault's_energy_for_each_percent_of_those_sites_mJ_per_m2": {"about": "It's an estimate for dilute guests spread at random, with no segregation. One part sums the energies on the 6 atomic planes of Os nearest the fault, and is uncertain by about 6.7, from the reference alone. The other is from the fault's own stress, as each per cent changes the lattice by +0.162%, taken as alike along all axes.", "r2SCAN": -61.4, "its_parts": {"from_the_sites": -69.7, "from_the_lattice": 8.3}}, "relaxation_volume_at_the_reference_from_the_cell's_pressure_r2SCAN_ang3": 6.8, "clean_fault_r2SCAN": {"energy_mJ_per_m2": 810, "expansion_along_the_normal_ang": 0.08, "volume_for_each_site_ang3": 14.06}, "perfect_crystal_r2SCAN": {"space_group": "P6_3/mmc (194)", "unstrained_cell_to_which_the_indices_refer": {"a_ang": 2.738, "b_ang": 2.738, "c_ang": 4.318, "alpha": 90.0, "beta": 90.0, "gamma": 120.0}, "bulk_modulus_at_fixed_shape_and_sites_GPa": 427}, "structures_r2SCAN": {"about": "The atoms are those nearest the guest, in Å from it, with z along the fault's normal.", "cell_ang": [[8.214, -4.743, 0.0], [0.0, 9.485, 0.0], [-1.369, -0.79, 25.987]], "at_a_height_of_-1.13_ang": ["Ca 0.000 0.000 0.000", "Os 0.008 -1.671 2.253", "Os -1.443 0.842 2.253", "Os 1.455 0.840 2.250", "Os -1.389 -0.802 -2.330", "Os 0.004 1.611 -2.328", "Os 1.397 -0.802 -2.328", "Os -1.446 -2.463 -0.093", "Os -2.856 -0.020 -0.093", "Os 1.412 2.484 -0.091", "Os 2.857 -0.020 -0.091", "Os 1.449 -2.464 -0.092", "Os -1.409 2.486 -0.092", "Os -2.681 -1.548 2.124", "Os 2.693 -1.551 2.122", "Os 0.003 3.108 2.122", "Os 0.003 -3.126 -2.249", "Os -2.706 1.566 -2.249", "Os 2.714 1.567 -2.251", "Os 0.003 0.002 -4.414", "Os -1.370 -0.791 4.334", "Os 0.003 1.587 4.334", "Os 1.376 -0.791 4.334", "Os -1.331 -3.931 2.166", "Os -4.070 0.813 2.166", "Os 1.347 -3.933 2.163", "Os -2.732 3.133 2.163", "Os 4.104 2.369 -0.112", "Os 0.000 4.747 -0.112", "Os 4.110 -2.374 -0.112"], "at_the_reference": ["Ca 0.000 0.000 0.000", "Os 0.001 -1.620 2.241", "Os -1.403 0.811 2.241", "Os 1.404 0.810 2.241", "Os 0.002 -1.616 -2.251", "Os -1.399 0.810 -2.251", "Os 1.403 0.810 -2.251", "Os -1.399 -2.424 -0.004", "Os -2.799 0.001 -0.004", "Os 1.402 -2.424 -0.003", "Os -1.398 2.426 -0.003", "Os 1.401 2.425 -0.004", "Os 2.801 0.000 -0.004", "Os -2.719 -1.570 2.144", "Os 2.721 -1.570 2.144", "Os 0.001 3.142 2.144", "Os -2.718 -1.569 -2.159", "Os 2.721 -1.570 -2.158", "Os 0.001 3.142 -2.158", "Os 0.000 0.000 4.312", "Os 0.002 0.001 -4.324", "Os -1.363 -3.956 2.171", "Os 1.364 -3.956 2.170", "Os -4.108 0.798 2.171", "Os -2.744 3.160 2.170", "Os 1.367 -3.955 -2.182", "Os -2.742 3.162 -2.182", "Os 2.746 3.161 -2.183", "Os 4.111 0.798 -2.183", "Os -4.105 -2.370 -0.003"]}, "notes_on_the_results": {"doubts": ["r²SCAN in VASP gave no result, as its run crashed, or ran out of time or memory.", "The two farthest sites differ by 0.045 eV, or 4% of the largest energy near the fault, so the reference is that uncertain."]}, "run_times": ["r²SCAN relaxation of the perfect crystal, in our DFT code (2 atoms): 24 s on 8 vCPUs (AMD EPYC).", "r²SCAN relaxation of a fault, with single points of it and of the perfect crystal, in our DFT code (12 atoms): 602 s on 16 vCPUs (AMD EPYC 9755).", "a search of a guest's sites and forms on the learned potential PET-MAD (144 atoms): 52 s on 16 vCPUs (Intel Xeon).", "r²SCAN runs of the wide cell without a guest, in our DFT code, 2 runs (144 atoms): 358 to 1,464 s each on 16 vCPUs (AMD EPYC 9755, Intel Xeon).", "r²SCAN relaxation and single point of a guest at one site, in our DFT code, 5 runs (144 atoms): 3,485 to 4,831 s each on 16 vCPUs (AMD EPYC, Intel Xeon, Intel Xeon 6975P-C).", "PBEsol search for the perfect crystal's volume, in our DFT code (2 atoms): 12 s on 8 vCPUs (AMD EPYC).", "PBEsol single points on r²SCAN's structures, in our DFT code, 3 runs (144 atoms): 1,427 to 2,108 s each on 16 vCPUs (Intel Xeon, Intel Xeon Platinum 8375C).", "RPBE search for the perfect crystal's volume, in our DFT code (2 atoms): 15 s on 8 vCPUs (AMD EPYC).", "RPBE single points on r²SCAN's structures, in our DFT code, 3 runs (144 atoms): 1,183 to 1,247 s each on 16 vCPUs (AMD EPYC 9755)."]}